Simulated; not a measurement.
{"formula": "C14H15NOS", "space_group": "Pc", "property": "effective masses", "method": {"name": "r²SCAN+rVV10 without spin–orbit coupling or phonons, as the bare bands' conductivity masses, averaged over each edge's carriers at 300 K", "program": "The DFT code and BoltzTraP2 26.3.1"}, "notes": ["A carrier's mass is the harmonic mean over directions.", "The distance to the next band is the least at one k-point, among the states within 0.1 eV of the edge.", "A density-of-states mass gives the effective density of states at 300 K, and can lie under the conductivity mass where a band isn't parabolic.", "Coordinates of k are in the reciprocal axes of the conventional cell.", "The remaining notes are on the crystal's structure and ground state.", "In a crystal of molecules, the gap in r²SCAN+rVV10 was typically 35 to 45% narrower than by G₀W₀ in our tests."], "caution": "Some of these results are doubtful; see the notes after them.", "structure": {"cell": {"a": 12.583, "b": 5.703, "c": 8.365, "beta": 90.42}, "sites": [["C", "2a", 0, 0.028, 0], ["C", "2a", 0.0378, 0.3488, 0.6521], ["C", "2a", 0.0693, 0.125, 0.6039], ["C", "2a", 0.103, 0.486, 0.7486], ["C", "2a", 0.1692, 0.0461, 0.6534], ["C", "2a", 0.2022, 0.4035, 0.7993], ["C", "2a", 0.2352, 0.182, 0.7496], ["C", "2a", 0.4813, 0.2572, 0.1112], ["C", "2a", 0.52, 0.0857, 0.0073], ["C", "2a", 0.5481, 0.4357, 0.1658], ["C", "2a", 0.6244, 0.095, 0.9563], ["C", "2a", 0.6528, 0.4434, 0.1144], ["C", "2a", 0.6918, 0.2744, 0.0092], ["C", "2a", 0.8915, 0.0855, 0.0704], ["H", "2a", 0.0426, 0.1904, 0.9746], ["H", "2a", 0.0766, 0.3423, 0.2872], ["H", "2a", 0.1968, 0.1241, 0.1142], ["H", "2a", 0.2333, 0.3228, 0.4475], ["H", "2a", 0.313, 0.1167, 0.7847], ["H", "2a", 0.3117, 0.4476, 0.9751], ["H", "2a", 0.356, 0.3373, 0.2462], ["H", "2a", 0.4671, 0.0531, 0.4674], ["H", "2a", 0.5183, 0.4311, 0.7468], ["H", "2a", 0.6539, 0.0366, 0.374], ["H", "2a", 0.7047, 0.4166, 0.6554], ["H", "2a", 0.8423, 0.0712, 0.5816], ["H", "2a", 0.8983, 0.1665, 0.1885], ["H", "2a", 0.9609, 0.4165, 0.6144], ["H", "2a", 0.9864, 0.0562, 0.3842], ["O", "2a", 0.3771, 0.2445, 0.1498], ["N", "2a", 0.2716, 0.4561, 0.3916], ["S", "2a", 0.8235, 0.2914, 0.9365]], "relaxed_in": "r²SCAN+rVV10", "starting_structure": "a measured one from the Crystallography Open Database"}, "values": {"electron_mass_mₑ": 2.9, "electron_masses_by_direction_mₑ": {"along b": 1.4, "along c": 3.6, "along a": 22}, "electron_density_of_states_mass_mₑ": 4.0, "effective_density_of_conduction_states_at_300_K_per_cm3": 2e+20, "conduction_bottom_at": "zone-boundary point k = (0.5, 0, 0)", "distance_to_the_next_conduction_band_eV": 0.0, "hole_mass_mₑ": 6.6, "hole_masses_by_direction_mₑ": {"at 12° from the normal to the ab plane": 3.5, "at 12° from a": 8.1, "along b": 20}, "hole_density_of_states_mass_mₑ": 5.5, "effective_density_of_valence_states_at_300_K_per_cm3": 3.3e+20, "valence_top_at": "zone-boundary point k = (0.5, 0.5, 0)", "distance_to_the_next_valence_band_eV": 0.01}, "ground_state": {"method": "r²SCAN+rVV10", "program": "dft", "energy_above_hull_meV_per_atom": 151, "magnetic_order": "none"}, "notes_on_the_results": {"notes": ["HSE06 puts the valence top at zone-boundary point k = (0.5, 0, 0), so the holes' masses may differ from these.", "The remaining notes are on the crystal's structure and ground state.", "Its volume ends 5% smaller than in the measured structure from which it began. The calculation leaves out thermal and zero-point expansion."], "on_the_method": {"known_error": "We have no test on crystals of molecules or on bands as narrow as its holes', whose masses depend strongly on the functional, and whose real carriers often hop as small polarons."}}, "run_times": {"this_property": ["r²SCAN+rVV10 single point with band energies, 5 runs (64 atoms, 18 k-points): from 25 s (bands at 33 k-points) to 3.5 min (bands at 320 k-points) on 16 vCPUs, summing to 6.8 min.", "BoltzTraP2, band interpolation and Boltzmann transport (64 atoms, 9 bands, 390 irreducible k-points): 5 s on 4 vCPUs (AMD EPYC).", "Together these used 1.8 vCPU-hours."]}}